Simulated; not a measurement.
{"formula": "C12H18IN", "space_group": "P2_1", "property": "Bader charges", "method": {"name": "r²SCAN+rVV10, with Bader's analysis of the density", "program": "our DFT code", "known_error": "In our tests on over 100 crystals, our DFT code's and VASP's mean charges of an element differed by 0.01 e in the median, and by about 0.3 e at most, in perchlorates, where our DFT code's match a calculation with all the electrons."}, "notes": ["Sites are numbered by element in the order of the structure's list, and are given only where an element's atoms differ by 0.05 e or more.", "A Bader charge is not an oxidation state: in a salt it's usually smaller, and in an alloy it also counts how the atoms share the space.", "Our own script averages the atoms' charges, and gives any maximum of the density on a bond between two like atoms of a non-metal or metalloid to those atoms.", "The values leave out spin–orbit coupling.", "The remaining notes are on the crystal's structure and ground state.", "In a crystal of molecules, the gap in r²SCAN+rVV10 was typically 35 to 45% narrower than by G₀W₀ in our tests.", "With spin–orbit coupling a gap in r²SCAN+rVV10 is usually too narrow, so it needn't be nearer the real one than the gap without."], "structure": {"cell": {"a": 8.496, "b": 7.506, "c": 9.664, "beta": 97.22}, "sites": [["C", "2a", 0.0283, 0, 0.1341], ["C", "2a", 0.1318, 0.0119, 0.378], ["C", "2a", 0.2811, 0.1597, 0.2088], ["C", "2a", 0.2879, 0.7709, 0.0782], ["C", "2a", 0.2867, 0.8384, 0.2268], ["C", "2a", 0.2957, 0.6137, 0.6057], ["C", "2a", 0.2948, 0.4295, 0.5903], ["C", "2a", 0.3996, 0.6128, 0.0736], ["C", "2a", 0.4263, 0.3282, 0.643], ["C", "2a", 0.4284, 0.7016, 0.6727], ["C", "2a", 0.4403, 0.1007, 0.2769], ["C", "2a", 0.4419, 0.9156, 0.2905], ["H", "2a", 0.0381, 0.6188, 0.8435], ["H", "2a", 0.0378, 0.3798, 0.8466], ["H", "2a", 0.056, 1.0035, 0.0271], ["H", "2a", 0.0596, 0.8956, 0.3934], ["H", "2a", 0.0646, 0.1341, 0.386], ["H", "2a", 0.1676, 0.7294, 0.0384], ["H", "2a", 0.1922, 0.6906, 0.5651], ["H", "2a", 0.1909, 0.3645, 0.5363], ["H", "2a", 0.2383, 0.0122, 0.453], ["H", "2a", 0.231, 0.2781, 0.2524], ["H", "2a", 0.2399, 0.7341, 0.2893], ["H", "2a", 0.2761, 0.1768, 0.0958], ["H", "2a", 0.3206, 0.8776, 0.01], ["H", "2a", 0.3694, 0.5074, 0.1438], ["H", "2a", 0.3892, 0.5581, 0.9681], ["H", "2a", 0.4249, 0.1846, 0.6311], ["H", "2a", 0.4271, 0.8453, 0.6842], ["H", "2a", 0.4765, 0.1495, 0.8953], ["N", "2a", 0.1772, 0.0016, 0.2333], ["I", "2a", 0.0587, 0.0135, 0.7332]], "relaxed_in": "r²SCAN+rVV10", "starting_structure": "a measured one from the Crystallography Open Database"}, "values": {"mean_charges_e": {"C": 0.06, "H": 0.06, "N": -1.0, "I": -0.73}, "charges_of_unlike_sites_e": {"C1": 0.2, "C2": 0.23, "C3": 0.23, "C4": 0.02, "C5": 0.23, "C6": -0.04, "C7": -0.03, "C8": -0.02, "C9": -0.02, "C10": -0.02, "C11": -0.05, "C12": -0.06, "H1": 0.08, "H2": 0.09, "H3": 0.09, "H4": 0.08, "H5": 0.08, "H6": 0.03, "H7": 0.06, "H8": 0.06, "H9": 0.07, "H10": 0.1, "H11": 0.09, "H12": 0.07, "H13": 0.02, "H14": 0.0, "H15": 0.03, "H16": 0.05, "H17": 0.06, "H18": 0.02}, "mean_basin_volumes_Å3": {"C": 10.0, "H": 6.5, "N": 7.2, "I": 54.3}}, "ground_state": {"method": "r²SCAN+rVV10", "program": "our DFT code", "energy_above_hull_meV_per_atom": 126, "magnetic_order": "none"}, "notes_on_the_results": {"notes": ["The basins leave out 2% of the cell, where the density is under 0.001 electrons per bohr³."]}, "run_times": {"this_property": ["Our DFT code, r²SCAN+rVV10 single point with Bader charges (64 atoms, 75 k-points): 40 s on 16 vCPUs (AMD EPYC)."]}}